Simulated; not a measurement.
{"formula": "Cu2Au5Zn", "space_group": "I4/mmm", "property": "electric field gradients and quadrupole couplings", "method": {"name": "r²SCAN", "program": "dft", "known_error": "These runs use's own PAW data, which differ from the ground state's."}, "notes": ["The gradients are for atoms at rest. Vzz is the tensor's principal value of largest size. A coupling is the size of eQVzz/h, for the isotope's tabulated quadrupole moment Q (Stone, IAEA, INDC(NDS)-0833, 2021). A site's number counts its element's sites in the structure's order.", "Spin–orbit coupling is left out, which can move the gradients at and beside Au. In our tests it moved some heavy elements' by next to nothing, and Bi's in Bi₂Se₃ by over half."], "caution": "Some of these results are doubtful; see the notes after them.", "structure": {"cell": {"a": 5.7, "c": 7.733}, "sites": [["Cu", "4c", 0, 0.5, 0], ["Au", "2a", 0, 0, 0], ["Au", "8f", 0.25, 0.25, 0.25], ["Zn", "2b", 0, 0, 0.5]], "relaxed_in": "r²SCAN", "starting_structure": "a calculated one from the Alexandria database"}, "values": {"sites": {"Cu": {"Vzz_1e21_V_per_m2": 1.77, "asymmetry": 0.16, "isotope": "63Cu", "quadrupole_coupling_size_MHz": 9.41, "highest_NQR_line_MHz": 4.72}, "Au1": {"Vzz_1e21_V_per_m2": -4.72, "asymmetry": 0.0, "Vzz_axis": "along c", "isotope": "197Au", "quadrupole_coupling_size_MHz": 62.4, "highest_NQR_line_MHz": 31.2}, "Au2": {"Vzz_1e21_V_per_m2": 10.5, "asymmetry": 0.41, "Vzz_axis": "at 15° to its shortest bond (to Zn)", "isotope": "197Au", "quadrupole_coupling_size_MHz": 139, "highest_NQR_line_MHz": 71.2}, "Zn": {"Vzz_1e21_V_per_m2": -0.76, "asymmetry": 0.0, "isotope": "67Zn", "quadrupole_coupling_size_MHz": 2.24, "highest_NQR_line_MHz": 0.673}}}, "ground_state": {"method": "r²SCAN", "program": "dft", "energy_above_hull_meV_per_atom": 37, "magnetic_order": "none"}, "notes_on_the_results": {"notes": ["By Löwdin's projections in the DFT code, Au1's d orbitals hold 9.76 electrons, and dxy + dx²−y² − (dxz + dyz)/2 − dz² is +0.01, with z along the axis of Vzz; Au2's d orbitals hold 9.76 electrons, and dxy + dx²−y² − (dxz + dyz)/2 − dz² is 0.00, with z along the axis of Vzz. These counts move charge from anions to cations, so they compare only between sites with like neighbours, and to about 0.03 electron. A positive imbalance makes Vzz more positive, but uneven p orbitals, which aren't counted, often outweigh it.", "The gradient at Au1 and Au2 is less sure than the known error says. Those of linear gold(I) were 11 to 38% too small, and those of square-planar gold(III) up to 1.9 mm/s off, most of all where the measured one is near zero.", "At Cu and Zn, a coarser mesh of k-points may change the gradient by up to a quarter, or by 0.04 × 10²¹ V/m² where it is small."]}, "run_times": {"this_property": ["r²SCAN single point with electric field gradients (8 atoms, 15×15×15 k-mesh): 97 s on 4 vCPUs (Intel Xeon).", "r²SCAN single point with electric field gradients on a coarser k-mesh as a check (8 atoms, 1,536 k-points): 26 s on 4 vCPUs (Intel Xeon).", "r²SCAN single point (8 atoms, 9×9×9 k-mesh): 22 s on 4 vCPUs (AMD EPYC).", "Together these used 9.7 vCPU-minutes."]}}